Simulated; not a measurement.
{"formula": "GdInTe2", "space_group": "R-3m", "property": "band gap", "method": {"name": "HSE06, without phonons or spin–orbit coupling", "program": "dft", "known_error": "In our tests on 27 semiconductors to which it gave under 1 eV, HSE06 missed the measured gap by 0.2 eV on average."}, "notes": ["Whether the gap is direct is judged in the zone of the magnetic cell, which is twice as large as the crystal's primitive cell and folds its bands.", "Spin–orbit coupling, which is left out, may narrow or close this gap.", "In our tests on 257 tellurides, it took 0.2 eV off the gap in the median, and up to 0.6.", "HSE06 with spin–orbit coupling isn't set up here for magnets.", "The remaining notes are on the crystal's structure and ground state.", "The ground state's two gaps alone don't show whether spin–orbit coupling has inverted the bands.", "r²SCAN+rVV10 can choose the wrong magnetic order, or give one to a crystal that really has none."], "structure": {"cell": {"a": 4.406, "c": 24.065}, "sites": [["Gd", "3a", 0, 0, 0], ["In", "3b", 0, 0, 0.5], ["Te", "6c", 0, 0, 0.2589]], "relaxed_in": "r²SCAN+rVV10", "starting_structure": "a calculated one from the Alexandria database"}, "values": {"band_gap_eV": 0.21, "gap_type": "direct", "least_direct_gap_eV": 0.21, "band_gap_with_spin_orbit_eV": null}, "ground_state": {"method": "r²SCAN+rVV10", "program": "dft", "energy_above_hull_meV_per_atom": 20, "band_gap_eV": 0.17, "band_gap_with_spin_orbit_eV": 0.13, "magnetic_order": "antiferromagnetic"}, "run_times": {"this_property": ["HSE06 single point with band energies, 4 runs (8 atoms, 30 k-points, bands at 5 k-points, spin-polarised): 40 to 56 s each on 16 vCPUs (Intel Xeon), summing to 3.0 min.", "PBEsol+U single point, 2 runs (8 atoms, 12 k-points, spin-polarised): 7 s each on 4 vCPUs (Intel Xeon).", "PBEsol+U search for the lowest filling of the orbitals (8 atoms, 12 k-points, spin-polarised, light settings): 24 s on 4 vCPUs (Intel Xeon).", "Together these used 50 vCPU-minutes."]}}